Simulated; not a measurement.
{"formula": "Ca3Mn2O8", "space_group": "R-3m", "property": "infrared spectrum", "method": {"name": "r²SCAN+U (U = 1.7 eV on Mn), from the harmonic vibrations at Γ and the Born charges, with those charges from Berry phases, and with the electronic permittivity in HSE06", "program": "dft", "known_error": "In our tests of r²SCAN on 200 measured infrared and Raman lines of 41 crystals, half of the frequencies were within 1.6% and nine in ten within 7%, soft ones worst, but no intensity was compared with a measurement; none of those tests was on a magnet."}, "notes": ["In our tests HSE06's electronic permittivity was 5% below the measured one in MnO, and 7 to 25% below PBEsol+U's in four oxides.", "By symmetry, the optical modes are 5A1g + 6Eg, seen in Raman spectra alone; 5A2u + 6Eu, seen in infrared spectra alone; and A1u + A2g, seen in neither.", "Only a few kinds of bond are examined in naming a mode's motion, so it may also stretch others.", "The magnetic order has less symmetry than the atoms, and the modes are averaged over its domains, so any splitting that it causes is left out.", "The lines are at their harmonic, transverse frequencies, and a negative one is imaginary. Stability away from Γ wasn't calculated. Intensities are areas, averaged over directions and for a mole of the formula as it's written. A relative one has the largest as 100, and is null where symmetry forbids the line. Brackets give the direction of the field that is absorbed. Only the main shares of the kinetic energy are given.", "The remaining notes are on the crystal's structure and ground state.", "In our tests on oxides, the gap in r²SCAN with a U missed measured ones by 0.5 eV on average, and was about as often too wide as too narrow.", "r²SCAN+U can choose the wrong magnetic order, or give one to a crystal that really has none."], "caution": "Some of these results are doubtful; see the notes after them.", "structure": {"cell": {"a": 5.417, "c": 18.998}, "sites": [["Ca", "3a", 0, 0, 0], ["Ca", "6c", 0, 0, 0.2001], ["Mn", "6c", 0, 0, 0.4047], ["O", "6c", 0, 0, 0.3173], ["O", "18h", 0.1635, 0.8365, 0.1011]], "relaxed_in": "r²SCAN+U (U = 1.7 eV on Mn)", "starting_structure": "a guess, made by putting other elements into another crystal's structure, and relaxing or resizing it with learned potentials"}, "values": {"infrared_active_lines": 11, "strongest_line_cm-1": null, "as_calculated_for_the_unstable_structure": {"strongest_line_cm-1": 779, "its_intensity_km_per_mol": 3890, "total_intensity_km_per_mol": 9756, "highest_polar_longitudinal_frequency_cm-1": 979, "lines": [{"frequency_cm-1": -120, "symmetry": "A2g", "relative_intensity": null, "raman_active": false, "kinetic_energy": "O 100%", "motion": "turns MnO₄ groups"}, {"frequency_cm-1": -68, "symmetry": "Eu (⊥ c)", "relative_intensity": 37, "raman_active": false, "kinetic_energy": "O 54%, Ca 45%"}, {"frequency_cm-1": 24, "symmetry": "A1u", "relative_intensity": null, "raman_active": false, "kinetic_energy": "O 100%", "motion": "turns MnO₄ groups"}, {"frequency_cm-1": 33, "symmetry": "Eu (⊥ c)", "relative_intensity": 15, "raman_active": false, "kinetic_energy": "Ca 73%, O 26%"}, {"frequency_cm-1": 107, "symmetry": "Eg", "relative_intensity": null, "raman_active": true, "kinetic_energy": "Ca 43%, O 39%, Mn 18%"}, {"frequency_cm-1": 152, "symmetry": "Eg", "relative_intensity": null, "raman_active": true, "kinetic_energy": "O 64%, Mn 22%"}, {"frequency_cm-1": 170, "symmetry": "A1g", "relative_intensity": null, "raman_active": true, "kinetic_energy": "Mn 42%, Ca 39%, O 19%"}, {"frequency_cm-1": 187, "symmetry": "Eg", "relative_intensity": null, "raman_active": true, "kinetic_energy": "O 55%, Ca 35%"}, {"frequency_cm-1": 209, "symmetry": "Eu (⊥ c)", "relative_intensity": 7, "raman_active": false, "kinetic_energy": "O 60%, Ca 39%"}, {"frequency_cm-1": 222, "symmetry": "A2u (∥ c)", "relative_intensity": 2, "raman_active": false, "kinetic_energy": "Ca 83%"}, {"frequency_cm-1": 279, "symmetry": "A1g", "relative_intensity": null, "raman_active": true, "kinetic_energy": "Ca 59%, Mn 22%, O 19%"}, {"frequency_cm-1": 280, "symmetry": "A2u (∥ c)", "relative_intensity": 35, "raman_active": false, "kinetic_energy": "Ca 71%, O 27%"}, {"frequency_cm-1": 314, "symmetry": "Eu (⊥ c)", "relative_intensity": 0, "raman_active": false, "kinetic_energy": "O 53%, Mn 38%", "motion": "bends MnO₄ groups"}, {"frequency_cm-1": 315, "symmetry": "Eg", "relative_intensity": null, "raman_active": true, "kinetic_energy": "O 93%", "motion": "bends MnO₄ groups"}, {"frequency_cm-1": 328, "symmetry": "A2u (∥ c)", "relative_intensity": 5, "raman_active": false, "kinetic_energy": "O 58%, Mn 30%", "motion": "bends MnO₄ groups"}, {"frequency_cm-1": 353, "symmetry": "Eg", "relative_intensity": null, "raman_active": true, "kinetic_energy": "O 75%, Mn 23%", "motion": "bends MnO₄ groups"}, {"frequency_cm-1": 375, "symmetry": "Eu (⊥ c)", "relative_intensity": 0, "raman_active": false, "kinetic_energy": "O 99%", "motion": "bends MnO₄ groups"}, {"frequency_cm-1": 430, "symmetry": "A1g", "relative_intensity": null, "raman_active": true, "kinetic_energy": "O 89%", "motion": "bends MnO₄ groups"}, {"frequency_cm-1": 768, "symmetry": "Eg", "relative_intensity": null, "raman_active": true, "kinetic_energy": "O 73%, Mn 27%", "motion": "stretches Mn–O antisymmetrically"}, {"frequency_cm-1": 779, "symmetry": "Eu (⊥ c)", "relative_intensity": 100, "raman_active": false, "kinetic_energy": "O 72%, Mn 28%", "motion": "stretches Mn–O antisymmetrically"}, {"frequency_cm-1": 831, "symmetry": "A2u (∥ c)", "relative_intensity": 25, "raman_active": false, "kinetic_energy": "O 88%", "motion": "stretches Mn–O"}, {"frequency_cm-1": 848, "symmetry": "A1g", "relative_intensity": null, "raman_active": true, "kinetic_energy": "O 79%, Mn 21%", "motion": "stretches Mn–O antisymmetrically"}, {"frequency_cm-1": 873, "symmetry": "A1g", "relative_intensity": null, "raman_active": true, "kinetic_energy": "O 94%", "motion": "stretches Mn–O"}, {"frequency_cm-1": 903, "symmetry": "A2u (∥ c)", "relative_intensity": 25, "raman_active": false, "kinetic_energy": "O 88%", "motion": "stretches Mn–O"}]}}, "ground_state": {"method": "r²SCAN+U", "program": "dft", "energy_above_hull_meV_per_atom": 102, "magnetic_order": "antiferromagnetic"}, "notes_on_the_results": {"notes": ["No line or strength counts as a value, since the structure is unstable.", "The Born charges, as means over directions and each element's atoms, are 2.85 for Ca, 3.43 for Mn and −1.93 for O. A line's dipole needn't follow from the mean Born charges, since their principal values run from 1.94 to 3.69 for Ca and from −3.22 to −1.05 for O.", "An imaginary frequency means that in r²SCAN+U the crystal would distort along that vibration. Moving the atoms along the vibration at 120i cm⁻¹ would lower the space group to R-3."]}, "run_times": {"this_property": ["r²SCAN+U finite-difference Γ-point phonons with their ground state (26 atoms, 50 k-points, spin-polarised): 5.5 min on 16 vCPUs (AMD EPYC).", "r²SCAN+U single point with Berry-phase polarisation, 25 runs (26 atoms, 108 k-points, spin-polarised): 12 to 97 s each on 16 vCPUs, summing to 18 min.", "HSE06 single point (26 atoms, 16 k-points, spin-polarised): 3.4 min on 16 vCPUs (AMD EPYC).", "HSE06 DFPT permittivity and Born charges with their ground state (26 atoms, 16 k-points, further k-points of its own for the field's response, spin-polarised): 4.5 min on 32 vCPUs (Intel Xeon).", "Together these used 9.5 vCPU-hours."]}}